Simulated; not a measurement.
{"formula": "SrFeSn3", "space_group": "I4mm", "property": "relaxed structure and formation energy", "method": {"name": "r²SCAN", "program": "dft", "known_error": "On magnetic metals in our tests, it missed measured formation enthalpies by 0.08 eV per atom and volumes by 2% on average. Its competing phases and elements may have used any of our builds. Put on one zero, their energies agreed within 0.13 meV per atom in nine of ten, but about one magnetic run in fifty ended in another state."}, "notes": ["A learned potential took the relaxation's first steps, and DFT finished it. No distortion of lower symmetry was looked for, except any that an order of spins or orbitals brings, so the crystal may be unstable against one.", "The values with spin–orbit coupling rest on a further run, with no atom moved and the spins started along c. All the others leave it out.", "The hull is built from a list of measured and predicted phases of these elements, in the same method. Most of those were relaxed by a learned potential and then loosely by DFT, which in a few left the potential's cell as it was.", "In our tests the cohesive energies of 22 transition metals missed by 0.4 eV per atom on average, and a compound carries its elements' errors in proportion.", "The states at the Fermi level are averaged over about 0.1 eV.", "A label such as Sn1 counts that element's sites, in the structure's order.", "Our list of phases has no other structure of this formula, so none was compared.", "r²SCAN puts the magnetic metals Cr, Fe and Co too low in energy beside many of their compounds, so one that has been made can seem unstable, most of all where that element is among its competing phases. In our tests, the formation energies of CoSb, Co₂P, Zr₂Co, HfCo₂, FeGe, FeSi and Cr₃Si lay about 0.1 to 0.2 eV per atom above measured ones, but those of Pt's alloys with Cr or Fe (CrPt₃, FePt, FePt₃ and Fe₃Pt) lay about as far below. r²SCAN puts grey tin, the reference for Sn, about 0.1 eV per atom too far below white tin, the metal (against the real difference in Mehl et al., arXiv:2010.07168). So a metal's formation energy can be about 0.1 eV too high for each Sn atom, as our fit to measured intermetallics also finds, with a wide scatter. That changes its energy above the hull only where elemental Sn is a competing phase.", "r²SCAN can give a metal moments that are too large, or that the real one lacks, and can choose the wrong order."], "structure": {"cell": {"a": 4.85, "c": 10.99}, "sites": [["Sr", "2a", 0, 0, 0], ["Fe", "2a", 0, 0, 0.3302], ["Sn", "2a", 0, 0, 0.5597], ["Sn", "4b", 0, 0.5, 0.2453]], "relaxed_in": "r²SCAN", "before_relaxation": {"source": "a calculated one from the Alexandria database", "space_group": "I4mm", "cell": {"a": 4.842, "c": 10.91}, "sites": [["Sr", "2a", 0, 0, 0], ["Fe", "2a", 0, 0, 0.3308], ["Sn", "2a", 0, 0, 0.5591], ["Sn", "4b", 0, 0.5, 0.2507]]}}, "values": {"formation_energy_eV_per_atom": -0.192, "energy_above_hull_meV_per_atom": 170, "cohesive_energy_eV_per_atom": 3.44, "band_gap_eV": 0.0, "states_at_fermi_level_per_eV_per_atom": 0.58, "unenhanced_sommerfeld_coefficient_mJ_per_K2_per_mol_of_atoms": 1.36, "density_g_per_cm3": 6.42, "volume_Å3_per_atom": 25.85, "magnetic_order": "ferromagnetic", "kind_of_order_is_decided_in_this_method": true, "net_moment_μB_per_formula_unit": 1.91, "formation_energy_with_spin_orbit_eV_per_atom": -0.193, "band_gap_with_spin_orbit_eV": 0.0, "states_at_fermi_level_with_spin_orbit_per_eV_per_atom": 0.59, "dimensions_of_bonding": 3, "is_polar": true, "nearest_neighbours_Å": {"Fe–Sn": 2.52, "Sr–Sn": 3.49}, "neighbours": {"Sr": "12 Sn (4 at 3.49, 4 at 3.63 and 4 at 3.70 Å) and 1 Fe at 3.63 Å", "Fe": "5 Sn (1 at 2.52 and 4 at 2.60 Å) and 1 Sr at 3.63 Å", "Sn1": "1 Fe at 2.52 Å, 4 Sn at 3.17 Å and 4 Sr at 3.49 Å", "Sn2": "2 Fe at 2.60 Å (138° apart), 6 Sn (2 at 3.17 and 4 at 3.43 Å) and 4 Sr (2 at 3.63 and 2 at 3.70 Å)"}, "lowest_mixture_of_other_formulas": [{"formula": "SrSn2", "space_group": "P6_3mc", "share_of_atoms": 0.6, "formation_energy_eV_per_atom": -0.604, "structure_is_by_analogy": true}, {"formula": "Fe", "share_of_atoms": 0.2}, {"formula": "Sn", "share_of_atoms": 0.2}], "energy_above_that_mixture_meV_per_atom": 170}, "notes_on_the_results": {"notes": ["The formation energy is relative to fcc Sr (ferromagnetic in r²SCAN, unlike the real metal; the moments lower that metal by about 8 meV per Sr atom), ferromagnetic bcc Fe and grey Sn.", "The relaxed crystal is itself among the listed phases, one built by analogy with a form of SrNiSn₃."]}, "run_times": {"relaxation_and_ground_state": ["The learned potential PET-OMat, first guess at the structure, which DFT may not use (5 atoms): 9 s on 4 vCPUs (Intel Xeon).", "r²SCAN single point, 9 runs: from 12 s (5 atoms, 400 k-points, light settings) to 44 s (5 atoms, 800 k-points, spin-polarised) on 4 vCPUs, summing to 3.4 min.", "r²SCAN single point, 5 runs (spin-polarised): from 17 s (10 atoms, 216 k-points, light settings) to 2.0 min (20 atoms, 196 k-points) on 16 vCPUs (Intel Xeon), summing to 3.6 min.", "r²SCAN relaxation (5 atoms, 288 k-points, spin-polarised, 6 steps): 44 s on 4 vCPUs (Intel Xeon).", "r²SCAN relaxation, 2 runs (spin-polarised, 5 steps): 22 s (10 atoms, 144 k-points) and 42 s (20 atoms, 72 k-points) on 16 vCPUs (Intel Xeon).", "r²SCAN single point with band energies (5 atoms, 784 k-points, bands at 153 k-points, spin-polarised): 28 s on 16 vCPUs (Intel Xeon).", "r²SCAN single point with density of states (5 atoms, 147 k-points, 1,176-point k-mesh for the density of states, spin-polarised): 17 s on 4 vCPUs (AMD EPYC).", "r²SCAN+SOC single point with density of states (5 atoms, 147 k-points, 1,176-point k-mesh for the density of states): 23 s on 16 vCPUs (Intel Xeon).", "Together these used 1.8 vCPU-hours."]}}